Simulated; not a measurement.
{"formula": "TbCrO4", "space_group": "I4_122", "property": "magnetic ordering temperature, exchange couplings and magnons", "method": {"name": "r²SCAN+U (U = 1 eV on Cr) fit to collinear orders' energies, with a classical Monte Carlo", "program": "Our DFT code and UppASD 6.0.2", "known_error": "On oxides and fluorides with a U it was mostly too low, and came within a quarter of the measured ordering temperature for 7 of 9 in our first test but only 1 of 11 in a second, where it gave 0.1 to 2 times the measured one, and it was far too high for a ferromagnetic iodide."}, "notes": ["The couplings are from the energies of collinear orders, with the relaxed crystal held. 13 runs were made, in cells of up to 24 atoms. The k-meshes have 54 to 125 points.", "The Curie–Weiss temperature is much rougher than an ordering temperature, and can have the wrong sign where couplings compete.", "A coupling's neighbours are the number of such pairs that an atom of its first site has, on average.", "With the same couplings, quantum spins S would have mean-field and Curie–Weiss temperatures (S + 1)/S times as large as these classical ones.", "With a U the couplings and magnons may still be too strong. Classical spins order too low, which can hide that in the temperature.", "The remaining notes are on the crystal's structure and ground state.", "Tb is calculated as trivalent, with its 4f electrons held in the core, so their moment and levels are left out. Its PAW file is pslibrary's, regenerated with an added f projector that was set by agreement with VASP.", "Tb's filled 4f level can really lie above the anions' bands, and narrow the gap greatly.", "r²SCAN+U can choose the wrong magnetic order, or give one to a crystal that really has none.", "With a U, an order of the d orbitals can distort a crystal far more than it really does."], "structure": {"cell": {"a": 7.14, "c": 6.255}, "sites": [["Tb", "4a", 0, 0, 0], ["Cr", "4b", 0, 0, 0.5], ["O", "16g", 0.005, 0.6822, 0.9235]], "relaxed_in": "r²SCAN+U (U = 1 eV on Cr)", "starting_structure": "a measured one from the Crystallography Open Database"}, "values": {"curie_temperature_without_4f_moments_K": 40, "mean_field_temperature_without_4f_moments_K": 57, "curie_weiss_temperature_without_4f_moments_K": 57, "model_keeps_the_order": true, "magnon_bandwidth_meV": 57, "spin_wave_stiffness_meV_Å2": 89, "exchange_stiffness_pJ_per_m": 0.45, "mean_spins_with_what_they_induce_μB": {"Cr": 1.0}, "chief_couplings": [{"pair": "Cr–Cr", "distance_Å": 3.9, "neighbours": 4, "J_meV": 3.07}, {"pair": "Cr–Cr", "distance_Å": 5.89, "neighbours": 4, "J_meV": 0.5}, {"pair": "Cr–Cr", "distance_Å": 5.94, "neighbours": 4, "J_meV": 0.18}, {"pair": "Cr–Cr", "distance_Å": 5.94, "neighbours": 4, "J_meV": 0.04}, {"pair": "Cr–Cr", "distance_Å": 6.25, "neighbours": 2, "J_meV": -0.18}]}, "measured": ["The measured magnetic order is ferromagnetic, at low temperature (quoted by Climent Pascual et al., Physical Review B, 2010). The calculation holds the 4f electrons of Tb in the core, and so leaves out their moments.", "The measured Curie temperature is 22 K (quoted by Climent Pascual et al., Physical Review B, 2010). The calculation holds the 4f electrons of Tb in the core, and so leaves out their moments.", "A real order can be non-collinear, or repeat over a longer distance than any of the few arrangements that are calculated."], "ground_state": {"method": "r²SCAN+U", "program": "our DFT code", "energy_above_hull_meV_per_atom": 0, "magnetic_order_without_4f_moments": "ferromagnetic"}, "notes_on_the_results": {"notes": ["They are fitted to E = −Σ J e·e over pairs of unit vectors, so a positive J favours parallel spins. There are 6 couplings, out to 7.1 Å, which take in those of longer bonds. Of the couplings, 1 is too small to tell from none, and taken as none. The fit misses the energies by 0.04 meV per spin, where those energies span 14 meV per spin. The 4f spins of Tb are left out, since those electrons are held in the core. So these results are for the other spins alone. In the real crystal the 4f spins couple to those, which can change the order, its temperature and its magnons, most where the other spins' own couplings are weak.", "All of one atom's couplings add up to: Cr +14.8 meV.", "In the model this order is stable against every small turn, so no spiral, canting or other order lies lower.", "The magnons are from linear spin-wave theory without anisotropy. Their stiffness is the geometric mean of three principal values that run from 69 to 100 meV Å².", "The remaining notes are on the crystal's structure and ground state.", "The crystal's structure is within 0.1 Å of space group I4_1/amd.", "The crystal's relaxation began in space group I4_1/amd with 12 atoms in the primitive cell, and didn't keep that symmetry.", "In our tests on oxides of tetravalent or pentavalent Cr, so narrow a gap in r²SCAN with a U was typically a quarter of HSE06's. So it may be several times too narrow, though the only one that we could set against measurement was too wide."]}, "run_times": {"this_property": ["Our DFT code, r²SCAN+U single point, 5 runs (spin-polarised): from 25 s (12 atoms, 5×5×5 k-mesh) to 1.9 min (24 atoms, 54 k-points) on 4 vCPUs (AMD EPYC), summing to 5.8 min.", "Our DFT code, r²SCAN+U single point, 8 runs (24 atoms, spin-polarised): from 18 s to 37 s (both of those: 63 k-points) on 16 vCPUs (AMD EPYC), summing to 3.1 min.", "UppASD, classical Heisenberg Monte Carlo temperature scan with the model's ground state and spin waves (2 spins and 18 couplings per cell, supercells of some thousands of spins): 27 s on 16 vCPUs (AMD EPYC).", "Together these used 81 vCPU-minutes."]}}